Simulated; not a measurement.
{"formula": "LaGaO3", "space_group": "Pnma", "property": "the electronic and static permittivities, Born charges and optical vibrations at Γ", "method": {"name": "the dielectric response, starting from the crystal as relaxed in LDA", "program": "our DFT code", "run_in": "LDA", "as_run": ["Our DFT code calculated the response to a field and the vibrations at Γ by perturbation theory in LDA, for the relaxed crystal."], "by_quantity": ["birefringence: LDA, of the electrons alone, at long wavelengths; in size", "refractive index: LDA, of the electrons alone, at long wavelengths"], "in_general": "Perturbation theory gives the electronic permittivity and, except in most magnets, the Born charges. Where it can't take the ground state's functional, another stands in. Harmonic vibrations give the ions' part. Against measurements, r²SCAN's electronic permittivity was typically 5% off (HSE06's 2%), at worst 31% high or 66% low, and the top frequency 3%. Across 120 crystals, r²SCAN's static permittivity was typically 4% off below 20, and 21% above. Our DFT code gives the electrons' response and force constants. A repeat uses VASP. Our own scripts take slopes where runs give only forces or Berry phases, impose symmetry and sum rules, find the modes, and apply Gonze and Lee's formulas."}, "notes": ["Our DFT code calculated the response to a field and the vibrations at Γ by perturbation theory in LDA, for the relaxed crystal."], "values": {"electronic_permittivity": 5.03, "static_permittivity": 26.0, "refractive_index": 2.244, "birefringence": 0.036, "lowest_optical_vibration_at_Γ_in_cm⁻¹": 68, "highest_vibration_at_Γ_without_the_longitudinal_shift_in_cm⁻¹": 713, "highest_vibration_at_Γ_with_the_longitudinal_shift_in_cm⁻¹": 713}, "structure": {"cell": {"a": 5.431, "b": 7.681, "c": 5.458}, "sites": [["La", "4c", 0.0228, 0.25, 0.4942], ["Ga", "4a", 0, 0, 0], ["O", "4c", -0.0092, 0.25, 0.9292], ["O", "8d", 0.2248, 0.5382, 0.7254]], "relaxed_in": "LDA", "starting_structure": "a measured one from the Crystallography Open Database"}, "notes_on_the_results": {"notes": ["Electronic permittivity ε∞, with the ions held: 4.99 along a, 4.97 along b and 5.14 along c, with a mean of 5.03. Well below the gap and above the vibrations, the mean gives a refractive index of 2.244, and the birefringence is 0.036.", "Born charges in e, as means over directions: La +4.32, Ga +3.33, O1 −2.55 (principal values −2.71, −2.70 and −2.24), O2 −2.55.", "Static permittivity, with the ions free and the cell held: 29.4 along a, 24.6 along b and 24.0 along c, with a mean of 26.0. Of the 21.0 that the ions add to the mean, 3.73 comes from the vibration at 156 cm⁻¹ (kinetic energy 45% La, 28% Ga and 27% O), 2.46 from that at 265 cm⁻¹ (54% O and 46% Ga) and 2.30 from that at 281 cm⁻¹ (61% O and 39% Ga). The lowest vibration that adds 0.1 or more is at 126 cm⁻¹ (77% La and 19% Ga), and adds 0.59. The polar vibrations' mean frequency, weighted by what each adds and taken over inverse squares, is 204 cm⁻¹.", "Optical vibrations at Γ, without the longitudinal shift, run from 68 to 713 cm⁻¹, and number 57. The lowest one's kinetic energy is 77% La and 23% O, and the highest one's 100% O. With the field that a long polar wave brings, the polar vibrations reach 664 cm⁻¹ at most, so the highest frequency is still the 713 of one that isn't polar."]}, "run_times": {"this_calculation": ["Our DFT code, LDA DFPT Γ-point phonons, permittivity and Born charges with their ground state (20 atoms, 36 k-points, 144-point k-mesh for the field's response in a reduced basis): 1.9 min on 16 vCPUs (AMD EPYC)."]}}